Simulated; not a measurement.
{"formula": "Am(CN2)Cl", "space_group": "P2_1/m", "property": "electric field gradients and quadrupole couplings", "method": {"name": "r²SCAN", "program": "dft", "known_error": "In our tests on 74 crystals, none a known magnet or with a U, 83 quadrupole couplings lay typically 10% from the measured ones, but small ones can be far off, and in four salts with nearly degenerate d orbitals Fe's Mössbauer splittings were mostly 1.6 to 3 times too large."}, "notes": ["The gradients are for atoms at rest. Vzz is the tensor's principal value of largest size. A coupling is the size of eQVzz/h, for the isotope's tabulated quadrupole moment Q (Stone, IAEA, INDC(NDS)-0833, 2021). A site's number counts its element's sites in the structure's order.", "Spin–orbit coupling is left out, which can move the gradients at and beside Am. In our tests it moved some heavy elements' by next to nothing, and Bi's in Bi₂Se₃ by over half.", "The gradients are those of the magnetic state, whose order, uneven filling of the orbitals or slight distortion can give a site a gradient or an asymmetry that the structure's symmetry forbids. Where it makes a site's atoms differ, the largest is given. An NQR line leaves out the hyperfine field of that order, which would split it.", "The remaining notes are on the crystal's structure and ground state.", "Nearly all the compounds of Am from which the hull is built are copies of like elements' compounds, so a missing competing phase is likelier than usual.", "A partly filled 5f shell has several states in r²SCAN, and a calculation can end in one that is up to 0.1 eV per atom above the lowest, with another gap and another ranking of the magnetic orders. In our tests against measurement, r²SCAN bound trivalent americium too weakly, by about 0.8 eV for each Am atom, and tetravalent by 0.4. So it can make americium divalent where it really isn't.", "The ground state's moments on americium are the spins alone, without the orbital moments that spin–orbit coupling brings. In trivalent americium, the usual kind, the orbital moment cancels the spin, so americium may really have no moment.", "r²SCAN puts the filled 5f levels of americium too high and the empty ones too low, so the real gap may be much wider than r²SCAN's, as it was by 1.5 to 2 eV in our tests of three dioxides.", "r²SCAN can choose the wrong magnetic order, or give one to a crystal that really has none."], "caution": "Some of these results are doubtful; see the notes after them.", "values": {"sites": {"Am": {"Vzz_1e21_V_per_m2": null}, "C": {"Vzz_1e21_V_per_m2": -4.07, "asymmetry": 0.23}, "N1": {"Vzz_1e21_V_per_m2": 1.47, "asymmetry": 0.03, "isotope": "14N", "quadrupole_coupling_size_MHz": 0.726, "highest_NQR_line_MHz": 0.549}, "N2": {"Vzz_1e21_V_per_m2": -0.65, "asymmetry": 0.91, "isotope": "14N", "quadrupole_coupling_size_MHz": 0.32, "highest_NQR_line_MHz": 0.313}, "Cl": {"Vzz_1e21_V_per_m2": 2.75, "asymmetry": 0.93, "Vzz_axis": "at 41° to its shortest bond (to Am)", "isotope": "35Cl", "quadrupole_coupling_size_MHz": 5.43, "highest_NQR_line_MHz": 3.08}}}, "structure": {"cell": {"a": 5.256, "b": 3.92, "c": 7.464, "beta": 101.51}, "sites": [["Am", "2e", 0.1731, 0.25, 0.2347], ["C", "2e", 0.3544, 0.25, 0.858], ["N", "2e", 0.1282, 0.25, 0.8824], ["N", "2e", 0.5777, 0.25, 0.8388], ["Cl", "2e", 0.7429, 0.25, 0.4564]], "relaxed_in": "r²SCAN", "starting_structure": "a guess, made by putting other elements into another crystal's structure, with its cell estimated from like compounds, by learned potentials and a fit to DFT's volumes"}, "ground_state": {"method": "r²SCAN", "program": "dft", "energy_above_hull_meV_per_atom": 0, "magnetic_order": "ferromagnetic"}, "notes_on_the_results": {"notes": ["In 10²¹ V/m², Vzz comes out as −26.3 (asymmetry 0.62) at Am. That isn't given as a value, since the f shell may be partly filled, and this calculation can't be relied on for which of its orbitals are filled.", "By Löwdin's projections, Cl's p orbital along the axis of Vzz holds 1.77 electrons, and the two across it 1.81 each on average. These counts move charge from anions to cations, so they compare only between sites with like neighbours, and to about 0.03 electron. In our tests an imbalance of under 0.2 electron followed the gradient poorly.", "Where the asymmetry is near 1, Vzz's sign and axis say little."]}, "run_times": {"this_property": ["r²SCAN single point with electric field gradients (10 atoms, 280 k-points, spin-polarised): 45 s on 16 vCPUs (Intel Xeon).", "r²SCAN single point (10 atoms, 280 k-points, spin-polarised): 42 s on 16 vCPUs (Intel Xeon).", "Together these used 23 vCPU-minutes."]}}